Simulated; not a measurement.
{"formula": "BiIn2SnTe4", "space_group": "P2/m", "property": "relaxed structure and formation energy", "method": {"name": "r²SCAN+rVV10", "program": "our DFT code"}, "notes": ["A learned potential took the relaxation's first steps, and DFT finished it. No distortion of lower symmetry was looked for, except any that an order of spins or orbitals brings, so the crystal may be unstable against one.", "The values with spin–orbit coupling rest on a further run, with no atom moved. All the others leave it out. In our tests on six compounds, our DFT code and VASP differed by 0.01 eV per atom on average in the coupling's effect on the formation energy.", "The hull is built from a list of measured and predicted phases of these elements, in the same method. Most of those were relaxed by a learned potential and then loosely by DFT, which in a few left the potential's cell as it was.", "Without spin–orbit coupling, which lowers free atoms of Tl, Pb, Bi and Po, the cohesive energy is too high.", "The states at the Fermi level are averaged over about 0.1 eV.", "A label such as In1 counts that element's sites, in the structure's order.", "Our list of phases has no other structure of this formula, so none was compared."], "structure": {"cell": {"a": 7.691, "b": 4.461, "c": 7.787, "beta": 109.26}, "sites": [["Bi", "1a", 0, 0, 0], ["In", "1f", 0, 0.5, 0.5], ["In", "1g", 0.5, 0, 0.5], ["Sn", "1e", 0.5, 0.5, 0], ["Te", "2m", 0.2507, 0, 0.7499], ["Te", "2n", 0.2509, 0.5, 0.2507]], "relaxed_in": "r²SCAN+rVV10", "before_relaxation": {"source": "a calculated one from the Alexandria database", "space_group": "P2/m", "cell": {"a": 7.824, "b": 4.505, "c": 7.9, "beta": 109.28}, "sites": [["Bi", "1a", 0, 0, 0], ["In", "1f", 0, 0.5, 0.5], ["In", "1g", 0.5, 0, 0.5], ["Sn", "1e", 0.5, 0.5, 0], ["Te", "2m", 0.2505, 0, 0.7525], ["Te", "2n", 0.2492, 0.5, 0.2464]]}}, "values": {"formation_energy_eV_per_atom": -0.305, "energy_above_hull_meV_per_atom": 44, "cohesive_energy_eV_per_atom": 2.97, "band_gap_eV": 0.0, "states_at_fermi_level_per_eV_per_atom": 0.38, "unenhanced_sommerfeld_coefficient_mJ_per_K2_per_mol_of_atoms": 0.9, "density_g_per_cm3": 7.03, "volume_Å3_per_atom": 31.53, "magnetic_order": "none", "formation_energy_with_spin_orbit_eV_per_atom": -0.289, "band_gap_with_spin_orbit_eV": 0.0, "states_at_fermi_level_with_spin_orbit_per_eV_per_atom": 0.4, "dimensions_of_bonding": 3, "is_polar": false, "nearest_neighbours_Å": {"In–Te": 3.15, "Sn–Te": 3.15, "Bi–Te": 3.16}, "neighbours": {"Bi": "6 Te (2 at 3.16 and 4 at 3.17 Å) [BiTe₆ octahedron]", "In1": "6 Te at 3.16 Å [InTe₆ octahedron]", "In2": "6 Te (2 at 3.15 and 4 at 3.16 Å) [InTe₆ octahedron]", "Sn": "6 Te (2 at 3.15 and 4 at 3.16 Å) [SnTe₆ octahedron]", "Te1": "3 In (1 at 3.15 and 2 at 3.16 Å), 2 Sn at 3.16 Å and 1 Bi at 3.16 Å", "Te2": "1 Sn at 3.15 Å, 3 In at 3.16 Å and 2 Bi at 3.17 Å"}, "lowest_mixture_of_other_formulas": [{"formula": "InTe", "space_group": "R3m", "share_of_atoms": 0.417, "formation_energy_eV_per_atom": -0.439, "structure_is_by_analogy": true}, {"formula": "Bi2SnTe4", "space_group": "R-3m", "share_of_atoms": 0.292, "formation_energy_eV_per_atom": -0.279, "structure_is_from": "the Materials Project"}, {"formula": "SnTe", "space_group": "Fm-3m", "share_of_atoms": 0.167, "formation_energy_eV_per_atom": -0.283, "structure_is_from": "the Materials Project"}, {"formula": "BiInTe", "space_group": "Pnma", "share_of_atoms": 0.125, "formation_energy_eV_per_atom": -0.305, "structure_is_from": "OQMD"}], "energy_above_that_mixture_meV_per_atom": 44}, "notes_on_the_results": {"notes": ["Through its 6 Te, Bi shares edges with 2 Bi, 6 In and 4 Sn, and corners with 6 In. Through its 6 Te, In1 shares edges with 4 Bi, 6 In and 2 Sn, and corners with 6 Sn. Through its 6 Te, In2 shares edges with 2 Bi, 6 In and 4 Sn, and corners with 6 Bi. Through its 6 Te, Sn shares edges with 4 Bi, 6 In and 2 Sn, and corners with 6 In.", "The formation energy is relative to rhombohedral Bi, fcc In, grey Sn and trigonal Te.", "No moments survive from a start with parallel spins."], "on_the_method": {"known_error": "On compounds with a large volume per atom in our tests, it missed measured formation enthalpies by 0.06 eV per atom and volumes by 1.7% on average. Its competing phases and elements may have used any of our builds. Put on one zero, their energies agreed within 0.13 meV per atom in nine of ten, but about one magnetic run in fifty ended in another state."}}, "run_times": {"relaxation_and_ground_state": ["The learned potential PET-MAD, first guess at the structure, which DFT may not use (8 atoms): 10 s on 4 vCPUs (AMD EPYC).", "Our DFT code, r²SCAN+rVV10 single point, 2 runs (8 atoms): 11 s (120 k-points, light settings) and 14 s (32 k-points, spin-polarised) on 4 vCPUs (AMD EPYC).", "Our DFT code, r²SCAN+rVV10 single point, 2 runs (8 atoms): 8 s (120 k-points, spin-polarised, light settings) and 12 s (336 k-points) on 16 vCPUs (AMD EPYC).", "Our DFT code, r²SCAN+rVV10 relaxation, 2 runs (8 atoms, 5 steps): 12 s (144 k-points) and 17 s (336 k-points) on 16 vCPUs (AMD EPYC).", "Our DFT code, r²SCAN+rVV10 single point with band energies (8 atoms, 200 k-points, bands at 265 k-points): 13 s on 16 vCPUs (AMD EPYC).", "Our DFT code, r²SCAN+rVV10 single point with density of states (8 atoms, 80 k-points, 640-point k-mesh for the density of states): 9 s on 16 vCPUs (AMD EPYC).", "Our DFT code, r²SCAN+rVV10+SOC single point with density of states (8 atoms, 80 k-points, 640-point k-mesh for the density of states): 34 s on 16 vCPUs (AMD EPYC).", "Together these used 30 vCPU-minutes."]}}